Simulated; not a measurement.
{"formula": "MgCoCrS4", "space_group": "Imma", "property": "magnetic ordering temperature, exchange couplings and magnons", "method": {"name": "r²SCAN fit to collinear orders' energies, with a classical Monte Carlo", "program": "The DFT code and UppASD 6.0.2", "known_error": "On insulators in our tests, it came within a quarter of the measured ordering temperature for 8 of 17, and was mostly too high."}, "notes": ["The couplings are from the energies of collinear orders, with the relaxed crystal held. 14 runs were made, in cells of up to 28 atoms. The k-meshes have 24 to 48 points.", "The magnons are from linear spin-wave theory without anisotropy.", "The Curie–Weiss temperature is much rougher than an ordering temperature, and can have the wrong sign where couplings compete.", "A coupling's neighbours are the number of such pairs that an atom of its first site has, on average.", "With the same couplings, quantum spins S would have mean-field and Curie–Weiss temperatures (S + 1)/S times as large as these classical ones.", "For Cr, Mn, Fe and Ni, r²SCAN's couplings are about 1.2 to 2.2 times too strong (judging by Alaei et al., arXiv:2504.15764). Classical spins order too low, which partly hides that in the temperature.", "The remaining notes are on the crystal's structure and ground state.", "r²SCAN can choose the wrong magnetic order, or give one to a crystal that really has none."], "caution": "Some of these results are doubtful; see the notes after them.", "values": {"neel_temperature_K": 49, "mean_field_temperature_K": 93, "curie_weiss_temperature_K": 30, "model_keeps_the_order": true, "magnon_bandwidth_meV": 33, "fastest_magnon_speed_km_per_s": 4.2, "slowest_magnon_speed_km_per_s": 1.9, "mean_spins_with_what_they_induce_μB": {"Cr": 3.0}, "chief_couplings": [{"pair": "Cr–Cr", "distance_Å": 3.53, "neighbours": 2, "spins": "parallel", "J_meV": 10.3}, {"pair": "Cr–Cr", "distance_Å": 6.11, "neighbours": 4, "spins": "opposed", "J_meV": 0.37}, {"pair": "Cr–Cr", "distance_Å": 7.03, "neighbours": 2, "spins": "parallel", "J_meV": -0.6}, {"pair": "Cr–Cr", "distance_Å": 7.06, "neighbours": 4, "spins": "opposed", "J_meV": -2.4}, {"pair": "Cr–Cr", "distance_Å": 7.06, "neighbours": 2, "spins": "parallel", "J_meV": -1.7}]}, "structure": {"cell": {"a": 7.029, "b": 7.069, "c": 9.991}, "sites": [["Mg", "4e", 0, 0.25, 0.6246], ["Co", "4c", 0.25, 0.25, 0.25], ["Cr", "4a", 0, 0, 0], ["S", "8h", 0, 0.0373, 0.2403], ["S", "8i", 0.2283, 0.25, 0.0202]], "relaxed_in": "r²SCAN", "starting_structure": "a calculated one from the Materials Project"}, "ground_state": {"method": "r²SCAN", "program": "dft", "energy_above_hull_meV_per_atom": 62, "magnetic_order": "antiferromagnetic"}, "notes_on_the_results": {"notes": ["They are fitted to E = −Σ J e·e over pairs of unit vectors, so a positive J favours parallel spins. There are 6 couplings, out to 7.1 Å, which take in those of longer bonds. Of the couplings, 1 is too small to tell from none, and taken as none. The fit misses the energies by 0.49 meV per spin, where those energies span 31 meV per spin. So large a misfit could hide weak couplings that matter, so the results are rough.", "All of one atom's couplings add up to: Cr +24.1 meV. In such a sum each counts as positive where it favours this order. In the model, parallel spins lie 8.2 meV per spin above this order, with the structure held.", "In the model this order is stable against every small turn, so no spiral, canting or other order lies lower.", "The remaining notes are on the crystal's structure and ground state.", "Without a U, the gap in r²SCAN of a compound with moments on an open d shell can be several times too narrow."]}, "run_times": {"this_property": ["r²SCAN single point, 5 runs (spin-polarised): from 19 s (14 atoms, 48 k-points) to 56 s (28 atoms, 24 k-points) on 4 vCPUs, summing to 2.8 min.", "r²SCAN single point, 9 runs (28 atoms, 24 k-points, spin-polarised): 10 to 19 s each on 16 vCPUs (AMD EPYC), summing to 2.1 min.", "UppASD, classical Heisenberg Monte Carlo temperature scan with the model's ground state and spin waves (4 spins and 28 couplings per cell, supercells of some thousands of spins): 18 s on 16 vCPUs (AMD EPYC).", "Together these used 49 vCPU-minutes."]}}